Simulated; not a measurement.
{"step": "H2* → 2 H*", "covered_by": "Si*, 24 in the cell, or 15.3 a nm²", "face": "IrSi(011)", "about": "Part of a network of reactions for the thermal atomic layer deposition of IrSi on itself. The slab was cut from the crystal at rev-vdW-DF2's lattice (a = 5.556, b = 3.295, c = 6.265 Å), and is 7.4 Å thick, with its lowest 50% of atoms held and Si outermost. In rev-vdW-DF2 it had the lowest surface energy, by only 1 to 3%, of 38 endings of 9 low-index faces that aren't polar, each in its smallest cell, at chemical potentials midway between those of the film's equilibria with its two neighbouring solids. In rev-vdW-DF2's tests of this slab with Cl, CO and an adatom, a finer k-mesh than the energies' moved an energy of adsorption by up to 0.03 eV (1.6%), and more held layers by 0.07 eV (4.1%), where the percentages are of those energies' mean size.", "method": "Plane-wave PAW DFT in our DFT code. rev-vdW-DF2 made the structures and vibrations, from starts that learned potentials proposed, and r²SCAN+rVV10, optB88-vdW and RPBE are single points on those structures. optB88-vdW is close kin to rev-vdW-DF2, so their agreement shows little. RPBE has no dispersion, so it binds large fragments too weakly, to the slab and to each other. A star marks what is adsorbed. Energies are electronic, with no zero-point energy unless they say so. PET-MAD ran with D3 dispersion. The slab is Ir48Si48, with its lowest 48 atoms held, in a cell of 1.57 nm² by 25 Å, with a dipole correction. Its k-mesh is 2×2 shifted for structures and 2×2 shifted for energies, which are extrapolated from a Gaussian smearing of 0.2 eV. Each energy had a search for lower electronic states. rev-vdW-DF2's also tested for a magnet, and the other methods have spin only where it found one. In a bond or a structure the slab's atoms are marked (s) and the layer's (l), and z is from the slab's highest atom under the layer alone. Atoms count as bonded within 1.22 times the sum of their covalent radii plus 0.1 Å, and hollows of different stacking aren't told apart. Wavenumbers are with the slab held still, so by the reduced mass the stretch of a bond to one of its atoms is too low, by up to about half where that atom is much the lighter. The layer is held still too, so the stretch of a heavy atom's bond to one of its light atoms can be several times too low. The layer serves as the surface. Its atoms stay near their places in the lowest arrangement found in which all touch the slab, and none of the slab's moves by over about 1.8 Å. Each energy is taken against that layer alone. Whatever the equation names is added to the whole layer. Whether such a layer would form, or last at a process's temperature, isn't tested here. Each reactant and product is at its lowest found, in a cell of its own with the whole layer. But H2* was sought by landing the free molecule, so a lower form may lie behind a barrier. A path may pass through such a form, and the values still count from the given one.", "the_layer_alone_in_rev-vdW-DF2": {"copies_by_their_bonds": {"Si to 2 Ir and 1 Si": 7, "Si to 1 Si": 7, "Si to 1 Ir and 1 Si": 6, "Si to 1 Ir and 2 Si": 3, "Si to 2 Ir": 1}, "contacts_of_bonding_length_between_copies": {"Si–Si": 36}}, "search": "The learned potential PET-MAD began 18 scans and 40 guesses with the bonds half made, and refined the lowest. DFT tried 2 of its lowest paths, and a lower one may exist. Moves between sites are taken to be faster than the step.", "known_errors": ["Against 15 barriers of small molecules on Ru, Rh, Ir and NiAl, derived from measurements (three are those of functionals that match molecular beams, one of them RPBE), the mean absolute error was 0.41 eV (46% of the mean size) in rev-vdW-DF2, 0.50 (55%) in r²SCAN+rVV10, 0.35 (39%) in optB88-vdW and 0.16 (18%) in RPBE. On average rev-vdW-DF2 put the 7 from the gas 0.56 eV (77%) too low, the 5 splittings on the surface 0.29 eV (31%) too low and the 3 recombinations 0.28 eV (22%) too high. In rev-vdW-DF2, 29 differences between them of over 0.2 eV (0.87 on average) were 58% off, and 86% had the right sign. So rev-vdW-DF2 missed our pass mark (0.2 eV and 25%, with differences under 50% off and 85% right in sign). RPBE met it. Trends between faces are barely tested. No measured case had a halogen, a precursor or a large ligand, or was on Mo or a silicide.", "That check is of clean faces. Among spectators only two values were checked, water's binding among O on Ru and CO's barrier to burning among O on Rh (with 0.44 of a layer, against the measured 0.5), and the mean absolute error was 0.18 eV (20% of the mean size) in rev-vdW-DF2, 0.33 (37%) in r²SCAN+rVV10, 0.18 (21%) in optB88-vdW and 0.27 (30%) in RPBE. These are too few for a pass.", "A lower arrangement may exist. A fragment that is no step's reactant has seldom had such a start.", "Of 161 random states and tops on covered faces, a search twice as long from another seed found one lower by over 0.1 eV for 29 (18%), by 1.12 eV at most, and only a higher one for 25. It found one for 1 of the 2 that had none.", "In 14 random cases with no spin in the narrower cells, VASP's r²SCAN+rVV10 gave the saddles' heights over their two ends within 0.008 eV of this program's on average (1.0% of their mean size), and 0.04 eV at worst."], "outcome": "The top is a saddle that was converged on DFT's forces, with a negative curvature along its mode. DFT relaxations from its two sides gave the structures before and after it. Those could stop at 0.05 eV/Å, so either may be a shelf and no true minimum.", "top_above_the_reactants_eV": {"covered": {"rev-vdW-DF2": 0.62, "r²SCAN+rVV10": 0.6, "optB88-vdW": 0.6, "RPBE": 0.66, "range": "0.06 eV, 10% of their mean size (0.02 eV without RPBE)"}, "clean": {"rev-vdW-DF2": 0.42, "r²SCAN+rVV10": 0.4, "optB88-vdW": 0.43, "RPBE": 0.53}}, "top_above_the_free_molecule_eV": {"covered": {"rev-vdW-DF2": 0.54, "r²SCAN+rVV10": 0.54, "optB88-vdW": 0.5, "RPBE": 0.69, "range": "0.19 eV, 33% of their mean size (0.04 eV without RPBE)", "signs": "agree"}, "clean": {"rev-vdW-DF2": 0.36, "r²SCAN+rVV10": 0.33, "optB88-vdW": 0.36, "RPBE": 0.55}}, "top_above_the_products_eV": {"covered": {"rev-vdW-DF2": 2.14, "r²SCAN+rVV10": 2.34, "optB88-vdW": 2.35, "RPBE": 2.06, "range": "0.29 eV, 13% of their mean size (0.21 eV without RPBE)"}, "clean": {"rev-vdW-DF2": 1.09, "r²SCAN+rVV10": 1.39, "optB88-vdW": 0.93, "RPBE": 1.01}}, "reaction_energy_eV": {"covered": {"rev-vdW-DF2": -1.52, "r²SCAN+rVV10": -1.74, "optB88-vdW": -1.76, "RPBE": -1.4, "range": "0.36 eV, 22% of their mean size (0.24 eV without RPBE)", "signs": "agree"}, "clean": {"rev-vdW-DF2": -0.66, "r²SCAN+rVV10": -0.99, "optB88-vdW": -0.51, "RPBE": -0.48}}, "rise_of_the_top_from_the_clean_face_eV": {"rev-vdW-DF2": 0.18, "r²SCAN+rVV10": 0.2, "optB88-vdW": 0.14, "RPBE": 0.14, "range": "0.06 eV, 36% of their mean size (0.06 eV without RPBE)", "signs": "agree"}, "rates": {"about": "By transition-state theory, at kT/h over the highest in free energy of the top and the two sides, with no tunnelling, diffusion or count of equivalent paths. Where two fragments meet, a constant is per site, and is to be multiplied by both coverages. The adsorbate's atoms vibrate harmonically on a rigid slab, with imaginary modes and those under 50 cm⁻¹ raised to that, which understates the entropy of what is loosely bound. They leave out the layer's own vibrations and the entropy of its arrangements.", "°C": [200, 300, 400], "forward": {"rev-vdW-DF2_zero_point_change_to_the_top_eV": 0.0, "rev-vdW-DF2_prefactor_over_the_top_at_300_°C_per_s": "6.6e+09", "log10_rate_constant_per_s": {"rev-vdW-DF2": [3.4, 4.4, 5.1], "r²SCAN+rVV10": [3.6, 4.6, 5.2], "optB88-vdW": [3.7, 4.6, 5.3], "RPBE": [3.0, 4.1, 4.8], "range": [0.7, 0.5, 0.5], "range_without_RPBE": [0.3, 0.2, 0.2]}}, "backward": {"rev-vdW-DF2_zero_point_change_to_the_top_eV": -0.1, "rev-vdW-DF2_prefactor_over_the_top_at_300_°C_per_s": "1.0e+13", "log10_rate_constant_per_s": {"rev-vdW-DF2": [-8.7, -4.9, -2.1], "r²SCAN+rVV10": [-10.9, -6.6, -3.7], "optB88-vdW": [-11.0, -6.7, -3.8], "RPBE": [-7.8, -4.1, -1.5], "range": [3.2, 2.6, 2.3], "range_without_RPBE": [2.3, 1.8, 1.7]}}, "from_the_gas": {"about": "Of an ideal gas that is trapped at every collision, and then either leaves or takes this step, on 15 sites a nm².", "collisions_per_site_and_s_at_10_Pa": [57000.0, 52000.0, 48000.0], "log10_chance_per_collision": {"rev-vdW-DF2": [-7.4, -6.4, -5.7], "r²SCAN+rVV10": [-7.3, -6.3, -5.6], "optB88-vdW": [-7.0, -6.1, -5.4], "RPBE": [-9.0, -7.7, -6.8], "range": [2.0, 1.6, 1.4], "range_without_RPBE": [0.4, 0.3, 0.3]}}}, "in_rev-vdW-DF2": {"apart": {"H2*": "no bond to the slab", "H*": "H to 1 Si"}, "along_the_path": {"before": {"eV_against_the_top_on_the_structures_mesh": -0.55, "parting_H1–H2_Å": 0.75, "bonded": "no bond to the slab"}, "top": {"eV_against_the_top_on_the_structures_mesh": 0.0, "parting_H1–H2_Å": 0.9, "bonded": "no bond to the slab"}, "after": {"eV_against_the_top_on_the_structures_mesh": -1.31, "parting_H1–H2_Å": 2.9, "bonded": "H to 1 Si (×2)"}}, "at_the_top": {"bonds_to_the_slab_Å": "none, and the nearest contact is 1.93 Å", "own_bonds_Å": {"H1–H2": 0.9}, "bader_charge_e": -0.19, "bader_charges_e": {"H1": -0.12, "H2": -0.07}, "work_function_eV": {"the_layer_alone": 4.74, "with_it": 4.69}, "wavenumbers_cm-1": "469i 323 615 868 967 1846", "structure_Å": "H1 0.00 0.00 3.37; H2 -0.33 0.81 3.58"}}, "notes": ["On the clean face, the saddle's mode hardly changes the reacting H–H distance, so it's mainly another motion, such as a turn, a slide or an approach to the slab."], "doubts": ["Some of these results are doubtful; see the notes after them."], "notes_on_the_results": {"doubts": ["H2* has an imaginary mode, of 83i cm⁻¹, so a lower structure may lie near.", "H* moves an atom of the slab or the layer by 1.38 Å, so it doesn't simply lie on the face as that was cut.", "The layer itself may not last. In rev-vdW-DF2 a structure of it in which a copy rose out of contact with the slab lay 0.23 eV lower, and was set aside."]}, "run_times": ["a search for a fragment's layers with the learned potential PET-MAD (132 atoms): 5,184 s on 16 vCPUs (AMD EPYC).", "anneals by molecular dynamics, and relaxations with a learned potential, and not DFT (120 atoms): 86 s on one shared H100.", "relaxations with a learned potential, and not DFT (120 atoms): 2 s on one shared H100.", "rev-vdW-DF2 relaxation of a slab in our DFT code, 5 runs (120 atoms): 141 to 278 s each on 16 vCPUs (AMD EPYC, Intel Xeon).", "rev-vdW-DF2 single point on a slab in our DFT code, with a search for lower electronic states, 4 runs (120 to 122 atoms): 84 to 1,030 s each on 16 vCPUs (AMD EPYC, Intel Xeon).", "a search for a fragment's poses with the learned potential PET-MAD (122 atoms): 182 s on 16 vCPUs (Intel Xeon).", "a search for a step's saddles with the learned potential PET-MAD (122 atoms): 1,333 s on 16 vCPUs (Intel Xeon).", "rev-vdW-DF2 search for a saddle and its ends in our DFT code, with the learned potential PET-MAD choosing the steps (122 atoms): 1,486 s on 16 vCPUs (Intel Xeon).", "r²SCAN+rVV10 single point on a slab in our DFT code, with a search for lower electronic states, 2 runs (120 to 122 atoms): 169 to 218 s each on 16 vCPUs (AMD EPYC, Intel Xeon).", "optB88-vdW single point on a slab in our DFT code, with a search for lower electronic states, 2 runs (120 to 122 atoms): 53 to 72 s each on 16 vCPUs (AMD EPYC, Intel Xeon).", "RPBE single point on a slab in our DFT code, with a search for lower electronic states, 2 runs (120 to 122 atoms): 26 to 92 s each on 16 vCPUs (AMD EPYC, Intel Xeon).", "rev-vdW-DF2 force constants of an adsorbate by finite differences in our DFT code (122 atoms): 393 s on 16 vCPUs (Intel Xeon)."]}